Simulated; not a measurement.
{"formula": "MgCuAg14", "space_group": "Amm2", "property": "relaxed structure and formation energy", "method": {"name": "r²SCAN", "program": "dft", "known_error": "On alloys and other crystals with few anions or none in our tests, it missed measured formation enthalpies by 0.05 eV per atom and volumes by 1.5% on average. Its competing phases and elements may have used any of our builds. Put on one zero, their energies agreed within 0.13 meV per atom in nine of ten, but about one magnetic run in fifty ended in another state."}, "notes": ["A learned potential took the relaxation's first steps, and DFT finished it. No distortion of lower symmetry was looked for, except any that an order of spins or orbitals brings, so the crystal may be unstable against one.", "The hull is built from a list of measured and predicted phases of these elements, in the same method. Most of those were relaxed by a learned potential and then loosely by DFT, which in a few left the potential's cell as it was.", "In our tests the cohesive energies of 22 transition metals missed by 0.4 eV per atom on average, and a compound carries its elements' errors in proportion.", "The states at the Fermi level are averaged over about 0.1 eV.", "A label such as Ag1 counts that element's sites, in the structure's order.", "The formation energy is relative to hcp Mg, fcc Cu and fcc Ag.", "Our list of phases has no other structure of this formula, so none was compared."], "values": {"formation_energy_eV_per_atom": -0.002, "energy_above_hull_meV_per_atom": 30, "cohesive_energy_eV_per_atom": 2.86, "band_gap_eV": 0.0, "states_at_fermi_level_per_eV_per_atom": 0.29, "unenhanced_sommerfeld_coefficient_mJ_per_K2_per_mol_of_atoms": 0.69, "density_g_per_cm3": 9.75, "volume_Å3_per_atom": 17.0, "magnetic_order": "none", "dimensions_of_bonding": 3, "is_polar": true, "nearest_neighbours_Å": {"Cu–Ag": 2.83, "Ag–Ag": 2.85, "Mg–Ag": 2.85}, "neighbours": {"Mg": "10 Ag at 2.85 to 2.90 Å and 2 Cu at 2.89 Å [anticuboctahedron]", "Cu": "10 Ag at 2.83 to 2.90 Å and 2 Mg at 2.89 Å [anticuboctahedron]", "Ag1, Ag2 and Ag6": "12 Ag at 2.87 to 2.94 Å [anticuboctahedron]", "Ag3": "1 Cu at 2.84 Å and 11 Ag at 2.85 to 2.94 Å [cuboctahedron]", "Ag4": "11 Ag (5 at 2.88 and 6 at 2.89 Å) and 1 Mg at 2.89 Å [cuboctahedron]", "Ag5": "8 Ag at 2.85 to 2.91 Å, 2 Cu at 2.87 and 2.90 Å and 2 Mg at 2.87 and 2.90 Å [anticuboctahedron]", "Ag7": "1 Cu at 2.83 Å, 1 Mg at 2.85 Å and 10 Ag at 2.85 to 2.93 Å [cuboctahedron]"}, "lowest_mixture_of_other_formulas": [{"formula": "Ag", "share_of_atoms": 0.604}, {"formula": "Mg3Ag13", "space_group": "P4mm", "share_of_atoms": 0.333, "formation_energy_eV_per_atom": -0.098, "structure_is_by_analogy": true}, {"formula": "Cu", "share_of_atoms": 0.062}], "energy_above_that_mixture_meV_per_atom": 30}, "structure": {"cell": {"a": 9.416, "b": 5.782, "c": 9.994}, "sites": [["Mg", "2a", 0, 0, 0], ["Cu", "2a", 0, 0, 0.4976], ["Ag", "2b", 0.5, 0, 0.3339], ["Ag", "2b", 0.5, 0, 0.833], ["Ag", "4c", 0.2441, 0, 0.6641], ["Ag", "4c", 0.2511, 0, 0.1657], ["Ag", "4d", 0, 0.2481, 0.249], ["Ag", "4e", 0.5, 0.2488, 0.5826], ["Ag", "8f", 0.2446, 0.2481, 0.4171]], "relaxed_in": "r²SCAN", "before_relaxation": {"source": "a calculated one from the Alexandria database", "space_group": "Amm2", "cell": {"a": 9.459, "b": 5.906, "c": 10.17}, "sites": [["Mg", "2a", 0, 0, 0], ["Cu", "2a", 0, 0, 0.4983], ["Ag", "2b", 0.5, 0, 0.3349], ["Ag", "2b", 0.5, 0, 0.8344], ["Ag", "4c", 0.2443, 0, 0.6649], ["Ag", "4c", 0.2505, 0, 0.1663], ["Ag", "4d", 0, 0.2481, 0.249], ["Ag", "4e", 0.5, 0.2488, 0.5838], ["Ag", "8f", 0.2441, 0.2479, 0.4181]]}}, "notes_on_the_results": {"notes": ["The relaxed crystal is itself among the listed phases, one from Alexandria.", "No lower state came from starting with parallel spins."]}, "run_times": {"relaxation_and_ground_state": ["The learned potential PET-MAD, first guess at the structure, which DFT may not use (16 atoms): 17 s on 4 vCPUs (AMD EPYC).", "r²SCAN single point, 2 runs (16 atoms): 32 s (120 k-points, light settings) and 39 s (32 k-points, spin-polarised) on 4 vCPUs (Intel Xeon).", "r²SCAN single point, 3 runs (16 atoms): from 17 s (120 k-points, spin-polarised, light settings) to 42 s (768 k-points) on 16 vCPUs, summing to 76 s.", "r²SCAN relaxation, 2 runs (16 atoms, 4 steps): 24 s (144 k-points) and 40 s (768 k-points) on 16 vCPUs.", "r²SCAN single point with band energies (16 atoms, 180 k-points, bands at 154 k-points): 27 s on 16 vCPUs (AMD EPYC).", "Together these used 50 vCPU-minutes."]}}